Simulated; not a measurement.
{"formula": "RbZnMoF6", "space_group": "Imma", "property": "phonon spectrum", "method": {"name": "harmonic phonons by finite displacements in r²SCAN+U", "program": "Our DFT code for the forces and phonopy 4.13 for the interpolation, with our own scripts for the force constants and sums", "known_error": "In our tests of r²SCAN, 11 of 136 crystals with a measured structure had an imaginary mode, and in 7 crystals whose lowest mode was at 20i to 73i cm⁻¹, VASP's lay within 9 cm⁻¹ of it."}, "notes": ["The force constants are from frozen waves at 5 distinct wavevectors, on a superlattice that is at least 14 Å across.", "The LO–TO splitting is from Born charges and ε∞ found by perturbation theory in our DFT code with PBEsol+U, on the crystal as relaxed in PBEsol+U, with a U of 4.38 eV on Mo, so the longitudinal modes and the highest frequency are less sure than the rest.", "The optical frequencies at Γ are without the shift of the longitudinal modes.", "The zone's boundary is listed only where a wave doubles the cell.", "The dispersion's lines are in the reciprocal axes of the conventional cell, and run from Γ up to the wave that doubles the primitive cell. A point with * is interpolated, which is least sure for the lowest branches, and can make a real mode imaginary. At ζ = 0 the longitudinal modes have their shift for that direction.", "A negative frequency is an imaginary one.", "Wavevectors q are in the reciprocal axes of the conventional cell.", "The remaining notes are on the crystal's structure and ground state.", "The gap in r²SCAN+U may be too narrow, but a U on Mo or W can also open a gap in a crystal that is really a metal.", "r²SCAN+U can choose the wrong magnetic order, or give one to a crystal that really has none."], "caution": "Some of these results are doubtful; see the notes after them.", "structure": {"cell": {"a": 7.384, "b": 7.574, "c": 10.726}, "sites": [["Rb", "4e", 0, 0.25, 0.573], ["Zn", "4c", 0.25, 0.25, 0.25], ["Mo", "4a", 0, 0, 0], ["F", "4e", 0, 0.25, 0.3054], ["F", "4e", 0, 0.25, 0.9193], ["F", "16j", 0.2113, 0.0577, 0.1176]], "relaxed_in": "r²SCAN+U (U = 2.7 eV on Mo)", "starting_structure": "a calculated one from the Alexandria database"}, "values": {"has_imaginary_modes": true, "most_imaginary_frequency_cm-1": -17, "most_imaginary_at": "q = (0, 0, 1)", "highest_frequency_cm-1": 597, "optical_frequencies_at_gamma_cm-1": [-16, 23, 34, 44, 47, 53, 75, 78, 82, 88, 98, 111, 114, 128, 135, 152, 154, 154, 155, 162, 163, 168, 183, 185, 188, 191, 194, 201, 224, 232, 247, 273, 278, 278, 300, 328, 334, 338, 395, 404, 445, 466, 470, 470, 472, 481, 491, 538, 551, 563, 565], "highest_longitudinal_frequency_at_gamma_cm-1": 567, "frequencies_at_zone_boundary_cm-1": {"q = (0, 0, 1)": [-17, -17, 18, 20, 38, 40, 48, 57, 63, 79, 81, 88, 96, 98, 99, 116, 119, 126, 128, 138, 147, 148, 152, 182, 193, 195, 204, 209, 211, 215, 226, 236, 241, 251, 273, 273, 275, 288, 293, 308, 355, 403, 418, 443, 451, 461, 470, 474, 489, 537, 545, 555, 569, 584], "q = (1/2, 0, 1/2)": [-16, 24, 31, 35, 41, 48, 55, 59, 60, 70, 71, 77, 84, 90, 105, 111, 136, 137, 138, 144, 150, 154, 159, 167, 187, 193, 195, 200, 208, 216, 220, 234, 246, 254, 260, 270, 278, 278, 292, 318, 347, 396, 445, 449, 457, 465, 470, 485, 489, 494, 520, 566, 575, 597], "q = (1/2, 1/2, 0)": [-16, -16, 26, 26, 36, 36, 49, 49, 69, 69, 92, 92, 102, 102, 111, 111, 123, 123, 132, 132, 138, 138, 182, 182, 194, 194, 196, 196, 202, 202, 224, 224, 242, 242, 271, 271, 282, 282, 330, 330, 348, 348, 444, 444, 459, 459, 481, 481, 492, 492, 561, 561, 580, 580], "q = (0, 1/2, 1/2)": [25, 26, 29, 31, 40, 46, 51, 62, 68, 70, 75, 82, 86, 87, 94, 103, 127, 139, 145, 154, 155, 156, 160, 173, 179, 182, 183, 185, 188, 212, 222, 225, 248, 248, 275, 281, 284, 300, 334, 338, 342, 359, 409, 454, 456, 467, 473, 485, 489, 537, 538, 562, 571, 574]}, "dispersion_cm-1": {"(ζ, 0, 0)": {"ζ = 0": [-16, 0, 0, 0, 23, 44, 47, 53, 60, 75, 78, 82, 88, 98, 111, 114, 129, 135, 152, 154, 154, 162, 163, 168, 173, 183, 185, 188, 191, 194, 202, 224, 232, 247, 273, 278, 278, 300, 328, 334, 339, 395, 404, 445, 470, 470, 472, 481, 491, 533, 551, 563, 565, 567], "ζ = 1/2*": [-17, 24, 36, 38, 40, 48, 52, 53, 56, 62, 76, 77, 85, 102, 110, 113, 120, 132, 132, 139, 151, 154, 170, 180, 190, 194, 195, 201, 203, 204, 219, 237, 247, 260, 265, 270, 270, 279, 291, 317, 348, 395, 445, 446, 468, 469, 469, 477, 479, 492, 539, 566, 578, 589], "ζ = 2/3*": [-17, 22, 29, 37, 43, 47, 48, 52, 62, 69, 76, 83, 89, 95, 103, 119, 122, 124, 126, 137, 148, 159, 168, 188, 193, 195, 196, 202, 209, 213, 214, 235, 254, 256, 258, 268, 275, 283, 295, 308, 349, 398, 444, 449, 451, 465, 469, 476, 491, 491, 540, 568, 577, 590], "ζ = 1": [-17, -17, 18, 20, 38, 40, 48, 57, 63, 79, 81, 88, 96, 98, 99, 116, 119, 126, 128, 138, 147, 148, 152, 182, 193, 195, 204, 209, 211, 215, 226, 236, 241, 251, 273, 273, 275, 288, 293, 308, 355, 403, 418, 443, 451, 461, 470, 474, 489, 537, 545, 555, 569, 584]}, "(0, ζ, 0)": {"ζ = 0": [0, 0, 0, 23, 34, 43, 44, 47, 53, 75, 78, 82, 88, 98, 111, 114, 128, 135, 152, 154, 154, 155, 163, 168, 175, 183, 185, 189, 191, 194, 201, 224, 232, 247, 273, 278, 300, 309, 328, 334, 338, 395, 404, 445, 466, 470, 472, 480, 491, 538, 547, 551, 563, 565], "ζ = 1/2*": [21, 24, 31, 33, 44, 48, 49, 60, 62, 65, 68, 82, 85, 92, 102, 120, 123, 131, 135, 137, 150, 161, 176, 177, 178, 180, 186, 194, 196, 210, 220, 224, 229, 245, 280, 280, 286, 320, 320, 340, 342, 356, 409, 449, 460, 465, 477, 482, 488, 538, 540, 561, 573, 574], "ζ = 1": [-17, -17, 18, 20, 38, 40, 48, 57, 63, 79, 81, 88, 96, 98, 99, 116, 119, 126, 128, 138, 147, 148, 152, 182, 193, 195, 204, 209, 211, 215, 226, 236, 241, 251, 273, 273, 275, 288, 293, 308, 355, 403, 418, 443, 451, 461, 470, 474, 489, 537, 545, 555, 569, 584]}, "(0, 0, ζ)": {"ζ = 0": [-16, 0, 0, 0, 23, 34, 47, 53, 55, 75, 78, 82, 88, 98, 113, 114, 128, 135, 152, 154, 154, 155, 162, 168, 183, 183, 185, 188, 191, 194, 201, 224, 246, 247, 273, 278, 282, 300, 328, 338, 351, 396, 404, 445, 466, 470, 472, 481, 491, 538, 540, 551, 563, 565], "ζ = 1/2*": [-15, 20, 32, 35, 38, 44, 45, 53, 54, 66, 76, 90, 95, 95, 106, 109, 113, 134, 137, 147, 148, 157, 162, 177, 178, 191, 193, 200, 201, 212, 218, 234, 237, 239, 273, 276, 279, 294, 314, 324, 352, 400, 412, 451, 457, 457, 470, 484, 487, 537, 541, 554, 566, 576], "ζ = 1": [-17, -17, 18, 20, 38, 40, 48, 57, 63, 79, 81, 88, 96, 98, 99, 116, 119, 126, 128, 138, 147, 148, 152, 182, 193, 195, 204, 209, 211, 215, 226, 236, 241, 251, 273, 273, 275, 288, 293, 308, 355, 403, 418, 443, 451, 461, 470, 474, 489, 537, 545, 555, 569, 584]}}, "density_of_states": {"bin_width_cm-1": 40, "percent_of_modes": [8, 11, 10, 10, 12, 8, 7, 5, 4, 2, 2, 8, 4, 3, 5], "percent_imaginary": 0.7}, "mean_frequency_cm-1": null, "zero_point_energy_meV_per_atom": null, "vibrational_entropy_J_per_K_mol_atoms": null, "isochoric_heat_capacity_J_per_K_mol_atoms": null}, "ground_state": {"method": "r²SCAN+U", "program": "our DFT code", "energy_above_hull_meV_per_atom": 5, "magnetic_order": "ferromagnetic", "kind_of_order_is_decided_in_this_method": false}, "notes_on_the_results": {"notes": ["There are imaginary modes at 4 of the 5 wavevectors that were calculated. The lowest calculated mode is 17i cm⁻¹ at the zone-boundary point q = (0, 0, 1). It has 83% of its kinetic energy on F and 17% on Zn. F moves furthest. So the crystal would probably distort at 0 K, unless zero-point motion prevents it. Heat can make such a structure stable, which harmonic phonons can't show.", "The sums over the modes don't count as values, since they need every mode to be real. With every imaginary mode, which is 0.7% of all, taken as a real one of the same size, the sums over the zone give a mean frequency of 236 cm⁻¹, a zero-point energy of 44.0 meV per atom, and at 298 K an entropy of 31.8 and a heat capacity of 21.7 J/(K·mol of atoms).", "The forces are those of its calculated ferromagnetic order at 0 K.", "The remaining notes are on the crystal's structure and ground state.", "The magnetic order is undecided, since the lowest states are too close to rank with confidence.", "The gap depends on the order: in r²SCAN+U and on the same k-points, another state, with opposed spins and no net moment, has a gap that is 0.29 eV wider."]}, "run_times": {"this_property": ["Our DFT code, r²SCAN+U single point (18 atoms, 4×4×4 k-mesh, spin-polarised): 50 s on 4 vCPUs (Intel Xeon).", "Our DFT code, r²SCAN+U single point, 76 runs (spin-polarised): from 10 s (18 atoms, 4×4×4 k-mesh) to 99 s (36 atoms, 32 k-points) on 16 vCPUs, summing to 61 min.", "Our DFT code, PBEsol+U single point, 2 runs (18 atoms, spin-polarised): 15 s (3×3×3 k-mesh) and 30 s (5×5×5 k-mesh) on 4 vCPUs (Intel Xeon).", "Our DFT code, PBEsol+U relaxation (18 atoms, 3×3×3 k-mesh, spin-polarised, 5 steps): 21 s on 4 vCPUs (Intel Xeon).", "Our DFT code, PBEsol+U single point with band energies (18 atoms, 5×5×5 k-mesh, bands at 54 k-points, spin-polarised): 8 s on 16 vCPUs (AMD EPYC).", "Our DFT code, PBEsol+U single point with band energies (18 atoms, 5×5×5 k-mesh, bands at 4 k-points, spin-polarised): 27 s on 4 vCPUs (Intel Xeon).", "Our DFT code, PBEsol+U DFPT permittivity and Born charges with their ground state (18 atoms, 3×3×3 k-mesh, further k-points of its own for the field's response, spin-polarised): 42 s on 16 vCPUs (Intel Xeon).", "phonopy, phonon spectrum and thermal properties from given force constants (18 atoms): 8 s on 4 vCPUs (AMD EPYC).", "phonopy, phonon density of states from given force constants (18 atoms): 4 s on 4 vCPUs (AMD EPYC).", "phonopy, phonon dispersion from given force constants (18 atoms): 2 s on 4 vCPUs (AMD EPYC).", "Together these used 17 vCPU-hours."]}}